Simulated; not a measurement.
{"series": "Capture at the levels of Y_Hf in monoclinic HfO₂", "what_changes": "the charge", "about": "These values are gathered from the members' own records, and the series may have further members that aren't given here. A pair of members is compared in the methods that have both. The methods disagree on it if two put it in opposite orders, each by more than any stated margin, and it's otherwise too close to tell if one is within that margin. Signs are counted likewise. A percentage is null where the mean size is within the margin. Agreement between methods doesn't show that they're right.", "quantities": [{"quantity": "the level above the valence band, in eV", "methods_and_checks": ["DFT, in supercells of 120 to 224 sites, with the screened hybrid HSE06, r²SCAN with 1/ε∞ of exact exchange (DD-r²SCAN), the middle-range hybrid HISS and plain r²SCAN. Each has its own band edges and its own curves, along the line between the two charges' minima. A small v is a vacancy. HSE06's levels passed their lab check, missing 55 measured ones, mostly in Si, Ge and GaN, by 0.13 eV on average (10% of the gap), while HISS's and r²SCAN's failed it. HSE06's differences within a host missed by 0.14 eV, nearly their own mean size, its only three in oxides were about 0.4 eV too shallow, and no gate oxide or silicon nitride was checked."], "members": [{"member": "(+1/0)", "note": "Its own record has further notes. The search for starts, in HSE06 or r²SCAN, met a state well under its own lowest Y_Hf(+1), at this charge or another, in which the host had rearranged further or another defect had formed. That state wasn't taken as a start. The search for starts, in HSE06 or r²SCAN, met a state well under its own lowest Y_Hf(0), at this charge or another, in which the host had rearranged further or another defect had formed. That state wasn't taken as a start.", "HSE06": 0.28, "DD-r²SCAN": 0.74, "HISS": 0.77}, {"member": "(0/-1)", "note": "Its own record has further notes. The search for starts, in HSE06 or r²SCAN, met a state well under its own lowest Y_Hf(0), at this charge or another, in which the host had rearranged further or another defect had formed. That state wasn't taken as a start.", "HSE06": 0.49, "DD-r²SCAN": 0.97, "HISS": 1.01}], "agreement": {"margin": 0.03, "all methods": {"on_each_member's_sign": {"agree": 2, "disagree": 0}, "on_each_pair's_order": {"disagree": 0}}, "DD-r²SCAN against HSE06": {"on_each_member's_sign": {"agree": 2, "disagree": 0}, "on_each_pair's_order": {"disagree": 0}, "mean_difference": 0.47, "mean_absolute_difference_as_percent_of_the_mean_size": 122.1, "mean_absolute_difference_in_changes_between_members_as_percent_of_their_mean_size": 9.5}, "HISS against HSE06": {"on_each_member's_sign": {"agree": 2, "disagree": 0}, "on_each_pair's_order": {"disagree": 0}, "mean_difference": 0.505, "mean_absolute_difference_as_percent_of_the_mean_size": 131.2, "mean_absolute_difference_in_changes_between_members_as_percent_of_their_mean_size": 14.3}}}, {"quantity": "the mean of the two charges' relaxation energies, in eV", "methods_and_checks": ["DFT, in supercells of 120 to 224 sites, with the screened hybrid HSE06, r²SCAN with 1/ε∞ of exact exchange (DD-r²SCAN), the middle-range hybrid HISS and plain r²SCAN. Each has its own band edges and its own curves, along the line between the two charges' minima. A small v is a vacancy. These missed their lab check: 20 in HSE06, mostly in GaN, were too large by 0.17 eV on average (53% of their mean), as an offset and not a factor, though changes within a host were good to 28%."], "members": [{"member": "(+1/0)", "note": "Its own record has further notes. HSE06's, DD-r²SCAN's and HISS's rest on an extended curve.", "HSE06": 1.14, "DD-r²SCAN": 1.21, "HISS": 1.33}, {"member": "(0/-1)", "note": "Its own record has further notes. HSE06's, DD-r²SCAN's and HISS's rest on an extended curve.", "HSE06": 1.12, "DD-r²SCAN": 1.29, "HISS": 1.4}], "agreement": {"margin": 0.03, "all methods": {"on_each_member's_sign": {"agree": 2, "disagree": 0}, "on_each_pair's_order": {"agree": 0, "disagree": 0}}, "DD-r²SCAN against HSE06": {"on_each_member's_sign": {"agree": 2, "disagree": 0}, "on_each_pair's_order": {"agree": 0, "disagree": 0}, "mean_difference": 0.12, "mean_absolute_difference_as_percent_of_the_mean_size": 10.6, "mean_absolute_difference_in_changes_between_members_as_percent_of_their_mean_size": null}, "HISS against HSE06": {"on_each_member's_sign": {"agree": 2, "disagree": 0}, "on_each_pair's_order": {"agree": 0, "disagree": 0}, "mean_difference": 0.235, "mean_absolute_difference_as_percent_of_the_mean_size": 20.8, "mean_absolute_difference_in_changes_between_members_as_percent_of_their_mean_size": null}}}, {"quantity": "the classical barrier to capturing a hole, in eV, where the level is in the gap and the curves give one under 2.5", "methods_and_checks": ["DFT, in supercells of 120 to 224 sites, with the screened hybrid HSE06, r²SCAN with 1/ε∞ of exact exchange (DD-r²SCAN), the middle-range hybrid HISS and plain r²SCAN. Each has its own band edges and its own curves, along the line between the two charges' minima. A small v is a vacancy. These missed their lab check: half of 16 in HSE06 were 0.12 to 2.3 eV where the measured activation energy is under 0.09, so a high one doesn't show that the real capture is slow."], "members": [{"member": "(+1/0)", "note": "Its own record has further notes. HSE06's, DD-r²SCAN's and HISS's rest on an extended curve.", "DD-r²SCAN": 0.05, "HISS": 0.07}, {"member": "(0/-1)", "note": "Its own record has further notes. HSE06's, DD-r²SCAN's and HISS's rest on an extended curve.", "HSE06": 0.07, "DD-r²SCAN": 0.01, "HISS": 0.02}]}]}